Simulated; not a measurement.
{"formula": "Au8Zn2Sn", "space_group": "C2/m", "property": "band gap", "method": {"name": "HSE06, without phonons or spin–orbit coupling", "program": "dft", "known_error": "In our tests HSE06 closed several narrow gaps, of up to 0.3 eV, and an optical one of 0.75 eV. A zero can also be false where the real crystal has a lower symmetry."}, "structure": {"cell": {"a": 15.45, "b": 5.686, "c": 4.545, "beta": 92.57}, "sites": [["Au", "4i", 0.1899, 0, 0.2476], ["Au", "4i", 0.449, 0, 0.7461], ["Au", "8j", 0.1341, 0.2579, 0.7349], ["Zn", "4i", 0.2832, 0, 0.7605], ["Sn", "2a", 0, 0, 0]], "relaxed_in": "r²SCAN", "starting_structure": "a calculated one from the Alexandria database"}, "values": {"band_gap_eV": 0.0, "band_gap_with_spin_orbit_eV": null}, "ground_state": {"method": "r²SCAN", "program": "dft", "energy_above_hull_meV_per_atom": 57, "band_gap_eV": 0.0, "band_gap_with_spin_orbit_eV": 0.0, "magnetic_order": "none"}, "notes_on_the_results": {"notes": ["HSE06 with spin–orbit coupling wasn't run, since so plain a metal would have no gap with it either.", "The remaining notes are on the crystal's structure and ground state.", "Another structure of this formula, one from Alexandria in space group C2/m too but with its atoms arranged differently, lies 23 meV per atom below the crystal."]}, "run_times": {"this_property": ["HSE06 single point with band energies (11 atoms, 75 k-points, bands at 12 k-points): 85 s on 16 vCPUs (Intel Xeon)."]}}